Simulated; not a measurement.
{"what": "Modifying a surface, as before an etch: O replaced by 2 Cl, on bare monoclinic HfO₂(-111)", "coverage": "2 exchanges in the cell, which is 1.5 per nm², or 2/3 for each (1×1) cell of the unreconstructed face", "series": "The coverage changes, through 1, 2, 4, 7 and 9 in the cell.", "method": "Plane-wave PAW DFT in our DFT code, with a smooth cutoff centred on 570 eV, a Γ-centred 2×2 mesh, a dipole correction, and Gaussian smearing of 0.02 eV, extrapolated to zero. Slabs and gases were relaxed in r²SCAN+rVV10. RPBE, rev-vdW-DF2 and HSE06 are single points on the r²SCAN+rVV10 structures and lattice, and of those only rev-vdW-DF2 has dispersion. The cell keeps the untreated lattice, so a modified layer can be strained. Energies have no zero-point, thermal or spin–orbit terms, and none is a barrier. Each slab's energy had a search for lower electronic states, spin-polarised ones included (a lighter one in HSE06). Each gas is the lowest of a few shapes, in each functional's own lowest spin, which needn't be the measured ground state.", "starting_surface": "Hf₃₆O₇₂, over 131.0 Å². The slab was cut from the bulk crystal, with 3 trilayers, of which the lowest is held. Its back is bare and relaxed.", "search": "Basin hopping with short anneals, on the learned potentials PET-MAD-XS and PET-MAD-S (1.6), which have no spin, tried 5,914 structures, with the added atoms on the surface, in its bonds and beneath it. The lowest structures on like materials, at a lower coverage (repeated at other sites) and with other added elements were also tried here, first on a learned potential. The surface's own atoms could move, but none was added or lost beyond the exchange, which fixes only the net composition. A structure didn't count if a molecule had come off, if two like added atoms had bonded, if one lay among the held atoms, or if it stood over 6 Å above the starting top. DFT calculated 16 of them and relaxed 6, with PET-MAD-S choosing the optimiser's steps. The lowest in this cell needn't be the real surface's form, nor one that it can reach.", "known_errors": "This surface's values haven't been checked against measurements. On elemental metals, r²SCAN+rVV10 overbound 14 measured adatoms by a mean 12% of their bonds (0.41 eV), and RPBE erred by 5%. Against nine measured enthalpies of reactions among main-group gases, the bare electronic energies were off by a mean 2% (0.16 eV) in r²SCAN+rVV10, 8% in RPBE, 5% in rev-vdW-DF2 and 2% in HSE06. Against four of tungsten's fluorides, which also lack spin–orbit coupling, r²SCAN+rVV10 overbound by a mean 7% (0.9 eV). Removal energies haven't been checked against measurements, and aren't etch rates. They can jump by several eV between coverages, with how well the hole heals. Of about 1,600 whose remaining atoms another calculation also reached, a fifth were over 10% lower with the rest in its lowest known form. RPBE's removal energies can be far below the others'. In one test each on Si, TiN and HfO₂, relaxing the slabs in RPBE at its own volume raised them by 1, 5 and 19% (up to 0.65 eV), which closed under a fifth of that difference. A second search, twice as hard and from another seed, ended over 0.05 eV a cell above or below the first in 3 of 78 plain overlayers, and in 33 of 76 rebuilt layers. Those 33 differed by a median 3% of the mean reaction energy (0.04 eV), and four by over 10%. On the same structures and one k-point, VASP differed from our DFT code by a mean 0.7% in both 173 reaction energies (0.01 eV) and 100 removal energies (0.03 eV).", "lowest_structure_in_r²SCAN+rVV10": "The added atoms lie on the surface, and break none of its back bonds.", "reaction_energies_eV (negative is downhill)": [{"reaction": "O(surface) + 2 HCl(g) → 2 Cl(surface) + H₂O(g)", "mean_from_the_starting_surface": {"r²SCAN+rVV10": -2.33, "RPBE": -1.24, "rev-vdW-DF2": -2.0, "HSE06": -1.94}, "methods_on_its_sign": "they agree", "mean_from_1_to_2_in_the_cell": {"r²SCAN+rVV10": -2.24, "RPBE": -1.14, "rev-vdW-DF2": -1.92, "HSE06": -1.85}}, {"reaction": "O(surface) + Cl₂(g) → 2 Cl(surface) + 1/2 O₂(g)", "mean_from_the_starting_surface": {"r²SCAN+rVV10": -1.77, "RPBE": -0.69, "rev-vdW-DF2": -1.3, "HSE06": -1.28}, "methods_on_its_sign": "they agree"}], "taking_off_an_atom": {"about": "The energy to take one atom of the surface into the gas, alone or with ligands from within 5 Å. PET-MAD-S ranked up to 12 unlike atoms that have enough within that reach, mostly with only their own and the nearest others, and DFT relaxed what the easiest of those left behind. That had no further search, so each value is an upper bound on its reaction's energy in this cell. A lone atom was taken from a modified site. Bonds and moves are net changes, since a like atom can drop into the hole. Only these products were tried.", "from_this_surface": [{"leaves_as": "HfCl₄(g)", "its_unpaired_electrons_in_r²SCAN+rVV10": 0, "energy_eV": {"r²SCAN+rVV10": 8.56, "RPBE": 4.1, "rev-vdW-DF2": 7.37, "HSE06": 6.81}, "methods_on_the_sign": "they agree", "bonds_cut": {"Hf–O": 6, "Hf–Cl": 8}, "its_ligands": "It had none of its 4 ligands, and took 4 from other atoms.", "atoms_tried": 2, "largest_move_of_the_rest_Å": 1.25}]}, "the_modified_layer": {"about": "All in r²SCAN+rVV10, as means over each group. For the surface's own atoms, two numbers are the values before and after the modification. Bonds are judged by distance. A back bond joins two of the starting surface's atoms, other than H and terminal groups, and counts as broken once it's 25% longer or another atom has gone into it. ICOHP (more negative for a stronger covalent bond, and not a bond energy) and the bond order ICOBI come from our DFT code's own, still provisional projection, and compare only between bonds of the same elements. Bader's charges are left out where their basins are in doubt. Löwdin's depend on the projection, and show only trends.", "added_atoms": [{"atoms": "4 Cl, bonded to 2 Hf", "height_over_those_Å": 1.93, "Bader_charge_e": -0.7, "Löwdin_charge_e": -0.32, "Cl–Hf": {"length_Å": 2.663, "range_Å": [2.54, 2.97], "ICOHP_eV": -3.0, "ICOBI": 0.45}}], "lowest_and_highest_added_atom_over_the_starting_top_Å": [0.63, 0.88], "mean_distance_to_the_nearest_like_added_atom_Å": {"Cl": 3.82}, "the_surface's_atoms": [{"atoms": "4 Hf, bonded to 1 Cl of the added atoms", "rise_Å": -0.02, "Bader_charge_e": [2.69, 2.69], "change_of_Löwdin_charge_e": -0.05, "back_bonds_an_atom": {"before": 6.5, "kept": 6.0, "lost_in_the_exchange": 0.5}, "kept_back_bonds": {"to": "O", "length_Å": [2.153, 2.141], "ICOHP_eV": [-4.36, -4.4], "ICOBI": [0.529, 0.533]}}, {"atoms": "2 Hf, bonded to 2 Cl of the added atoms", "rise_Å": 0.01, "Bader_charge_e": [2.69, 2.69], "change_of_Löwdin_charge_e": -0.06, "back_bonds_an_atom": {"before": 6.0, "kept": 5.0, "lost_in_the_exchange": 1.0}, "kept_back_bonds": {"to": "O", "length_Å": [2.171, 2.122], "ICOHP_eV": [-4.33, -4.7], "ICOBI": [0.541, 0.587]}}], "broken_back_bonds_in_the_cell": 0}, "levels_eV": {"about": "The edges are the highest filled and lowest empty levels on the mesh, from the vacuum over the top face. The whole slab's are often states of its untreated back. They are a thin slab's, which may be surface states, and aren't the bulk's ionisation energy or electron affinity.", "edges": {"r²SCAN+rVV10": {"before": {"whole_slab": [-6.84, -2.36]}, "after": {"whole_slab": [-7.39, -2.98]}}, "HSE06": {"before": {"whole_slab": [-7.53, -1.91]}, "after": {"whole_slab": [-8.03, -2.54]}}}, "rise_of_the_vacuum_level_over_the_held_atoms'_potential": {"r²SCAN+rVV10": 0.6, "RPBE": 0.62, "rev-vdW-DF2": 0.55, "HSE06": 0.61}}, "other_structures": {"others_that_r²SCAN+rVV10_relaxed_to_within_0.01_to_0.2_eV_a_cell": 2, "some_with_other_sites_or_bonds (which needn't be the next lowest)": [{"r²SCAN+rVV10_energy_above_this_one_eV_a_cell": 0.84, "added_atoms": "4 Cl bonded to 2 Hf. Broken bonds of the surface's own: 1. New ones: 2."}]}, "structure": {"about": "Relaxed in r²SCAN+rVV10, in Cartesian Å, and without its 63 deepest atoms.", "cell": [[11.87, 0.0, 0.0], [-4.945, 11.033, 0.0], [0.0, 0.0, 28.0]], "added": ["Cl -2.89 10.51 11.66", "Cl 8.15 3.22 11.62", "Cl 1.13 9.97 11.44", "Cl 0.43 2.56 11.41"], "others": ["O 6.58 6.24 10.77", "O 3.96 9.02 10.28", "O -2.29 5.43 10.23", "O 3.29 1.75 10.21", "O 3.89 5.30 10.16", "O 9.69 1.52 9.98", "O -1.49 8.88 9.92", "O 6.42 8.87 9.92", "Hf -0.66 10.91 9.89", "Hf -1.35 3.54 9.87", "Hf 5.12 7.18 9.87", "O 5.70 1.49 9.86", "O 0.14 5.11 9.84", "O 0.97 7.48 9.64", "Hf 5.18 10.60 9.56", "Hf -1.07 6.92 9.56", "Hf 4.50 3.29 9.54", "Hf -3.55 9.38 9.45", "Hf 7.62 2.03 9.44", "Hf 7.68 5.47 9.35", "Hf 2.02 5.67 9.31", "O 0.22 0.16 9.30", "O 6.43 3.84 9.23", "Hf 2.21 9.06 9.19", "Hf 1.50 1.72 9.18", "O 8.01 0.01 8.85", "O -3.20 7.38 8.84", "O 2.43 3.69 8.79", "O 8.87 3.58 8.61", "O -2.32 10.97 8.60", "O 3.25 7.27 8.58", "O 0.46 10.09 8.40", "O -0.20 2.78 8.37", "O 6.05 6.52 8.26", "O 5.12 10.18 7.61", "O -1.08 6.59 7.61", "O 4.46 2.84 7.59", "O -3.97 9.30 7.28", "O 7.24 1.93 7.27", "O 1.63 5.62 7.25", "O 2.43 9.19 7.06", "O 1.76 1.83 7.05", "O 8.04 5.52 7.04"]}, "run_times": ["r²SCAN+rVV10 relaxation of the starting surface in our DFT code, with other functionals' single points (108 atoms): 774 s on 16 vCPUs (AMD EPYC).", "r²SCAN+rVV10 relaxations of a gas in our DFT code, with other functionals' single points, 5 runs (2 to 5 atoms): 93 to 800 s each on 8 vCPUs (AMD EPYC).", "relaxations with the treatment undone, on the learned potential PET-MAD-S (1.6): 139 s on 16 vCPUs (AMD EPYC 9755).", "HSE06 single points in our DFT code, from r²SCAN+rVV10's states, 2 runs (108 to 110 atoms): 64 to 94 s each on one H200.", "basin hopping on the learned potentials PET-MAD-XS and PET-MAD-S (1.6), 2 runs (110 atoms): 1,334 to 1,504 s each on 16 vCPUs (AMD EPYC).", "r²SCAN+rVV10 relaxations of a coverage's candidates in our DFT code, with other functionals' single points (110 atoms): 3,897 s on 16 vCPUs (AMD EPYC).", "relaxations with a learned potential, and not DFT, 3 runs (110 atoms): 1 s each on one shared H100.", "r²SCAN+rVV10 relaxations of the surfaces that products leave behind, in our DFT code, with other functionals' single points (105 atoms): 630 s on 16 vCPUs (AMD EPYC)."]}